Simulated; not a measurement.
{"formula": "YPt3O6", "space_group": "Cmmm", "property": "orbital make-up of the electronic states", "method": {"name": "r²SCAN, with Löwdin's projections of the states", "program": "our DFT code", "known_error": "In our tests on 61 crystals, our DFT code and VASP agreed within 0.05 eV on a centre and 1 point on a share nine times in ten, but another choice of orbitals often changes a share by 10 to 60% of itself, and typically moves a centre by 0.1 eV, or by 0.3 for an early metal's d and 0.7 for a metal's p."}, "notes": ["Our DFT code projects the states on free atoms' orbitals, made orthogonal by Löwdin's method, and our own script averages over energy, so counts and shares are approximate.", "The values leave out spin–orbit coupling.", "The remaining notes are on the crystal's structure and ground state.", "Without a U, r²SCAN can turn an insulating oxide or halide with moments into a metal.", "r²SCAN can give a metal moments that are too large, or that the real one lacks, and can choose the wrong order."], "values": {"filled_shells": null, "shares_at_the_fermi_level_percent": null}, "structure": {"cell": {"a": 7.041, "b": 10.041, "c": 3.477}, "sites": [["Y", "2a", 0, 0, 0], ["Pt", "2b", 0.5, 0, 0], ["Pt", "4f", 0.25, 0.25, 0.5], ["O", "4j", 0, 0.1505, 0.5], ["O", "8p", 0.2107, 0.3683, 0]], "relaxed_in": "r²SCAN", "starting_structure": "a calculated one from the Alexandria database"}, "ground_state": {"method": "r²SCAN", "program": "our DFT code", "energy_above_hull_meV_per_atom": 107, "magnetic_order": "ferromagnetic", "kind_of_order_is_decided_in_this_method": false}, "notes_on_the_results": {"notes": ["A run for this analysis departs from the ground state's: a moment differs by 0.29 μB. So one of the two isn't converged, or they are in different states. For that reason its figures, which follow, don't count as the crystal's values. Filled states per atom, of the shells that this analysis covers, with their centre, and in brackets their mean energies around the 10% and the 90% mark: Y 4d, 1.1 electrons at −5.80 eV (−8.20 to −2.42); Pt 5d, 8.0 electrons at −3.83 eV (−7.80 to −1.44); O 2p, 4.9 electrons at −5.58 eV (−8.12 to −2.33). Energies are from the Fermi level, and states are counted down to −12 eV. A shell may have gaps between its marks, and a little weight in a distant band can pull either one far out. The d shell of Y is wide enough to take in part of its neighbours' states, so its count can be too high.", "A run for this analysis departs from the ground state's: a moment differs by 0.29 μB. So one of the two isn't converged, or they are in different states. For that reason its figures, which follow, don't count as the crystal's values. States at the Fermi level, per eV and per atom of each element: Y 4d 0.055, Pt 5d 0.530 and O 2p 0.158. So the states there are 2% Y 4d, 56% Pt 5d, 33% O 2p and 9% in other orbitals. All the states, of both spins, per eV and atom: 0.286 at the Fermi level. Below it they average 0.282 over 0.3 eV and 0.261 over 1.5 eV, and above it 0.207 and 0.341. Within 1.5 eV of the Fermi level, and averaged over about 0.1 eV, that density is highest (0.64) at +1.15 eV. It is lowest (0.016) at −0.55 eV."]}, "run_times": {"this_property": ["Our DFT code, r²SCAN single point with density of states, 4 runs (10 atoms, 2,736-point k-mesh for the density of states, spin-polarised): from 93 s (360 k-points) to 13 min (1,500 k-points) on 16 vCPUs (Intel Xeon), summing to 25 min."]}}